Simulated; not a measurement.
{"formula": "CaEuRh2In4", "space_group": "Amm2", "property": "plasma frequency and Fermi velocity", "method": {"name": "r²SCAN", "program": "The DFT code and BoltzTraP2 26.3.1", "known_error": "In our tests on 28 metals, its plasma frequencies missed the measured ones by 13% in the median and were mostly too high, most of all in the magnets Fe and FeSn, at 1.7 and 2.6 times the measured."}, "notes": ["BoltzTraP2 interpolated the bands from 1930 irreducible k-points. The sums over the Fermi surface are at 300 K, without spin–orbit coupling. The plasma frequency is Drude's, unscreened. All electrons are taken to have one mean free path λ, which isn't calculated. Correlations that make electrons heavier are left out.", "These are the figures of the magnetic order that is given, and can change much with that order.", "The remaining notes are on the crystal's structure and ground state.", "r²SCAN puts Eu's filled 4f levels too high, which narrows the gap of a compound of divalent Eu or closes it, and its volume can be 5% too small. It also binds trivalent Eu too weakly, by about 0.6 eV for each Eu atom beyond its usual error, in our test against measurement.", "r²SCAN can choose the wrong magnetic order in a metal."], "caution": "The crystal's structure or ground state is in some doubt; see the notes after the results.", "values": {"plasma_frequency_eV": 3.64, "rms_fermi_velocity_1e5_m_per_s": 4.49, "resistivity_times_mean_free_path_1e-16_ohm_m2": 17.8, "lowest_plasma_frequency_eV": 2.88, "highest_plasma_frequency_eV": 4.31, "resistivity_times_mean_free_path_along_best_axis_1e-16_ohm_m2": 11.9, "resistivity_times_mean_free_path_along_worst_axis_1e-16_ohm_m2": 26.8}, "structure": {"cell": {"a": 8.013, "b": 4.331, "c": 10.396}, "sites": [["Ca", "2a", 0, 0, 0], ["Eu", "2b", 0.5, 0, 0.1264], ["Rh", "2a", 0, 0, 0.2801], ["Rh", "2b", 0.5, 0, 0.8468], ["In", "4c", 0.1954, 0, 0.7128], ["In", "4c", 0.2993, 0, 0.4138]], "relaxed_in": "r²SCAN", "starting_structure": "a calculated one from the Open Quantum Materials Database"}, "ground_state": {"method": "r²SCAN", "program": "dft", "energy_above_hull_meV_per_atom": 2, "magnetic_order": "antiferromagnetic", "kind_of_order_is_decided_in_this_method": false}, "notes_on_the_results": {"notes": ["The plasma frequency is 4.31 eV along b, 3.59 along a and 2.88 along c, with a root mean square of 3.64. On their own k-mesh, these sums have 0.57 states per eV and atom at the Fermi level.", "The resistivity times λ is 11.9 × 10⁻¹⁶ Ω m² along b, 21.1 along a and 26.8 along c, with a harmonic mean of 17.8.", "The remaining notes are on the crystal's structure and ground state.", "The magnetic order is undecided, since the lowest states are too close to rank with confidence."]}, "run_times": {"this_property": ["r²SCAN single point with band energies, 13 runs (16 atoms, 288 k-points, spin-polarised): from 1.7 min (bands at 60 k-points) to 7.6 min (bands at 320 k-points) on 16 vCPUs (Intel Xeon), summing to 59 min.", "BoltzTraP2, band interpolation and Boltzmann transport, 5 runs (16 atoms, 32 bands): from 6 s (60 irreducible k-points) to 26 s (1,930 irreducible k-points) on 4 vCPUs (Intel Xeon), summing to 57 s.", "Together these used 16 vCPU-hours."]}}